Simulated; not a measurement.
{"formula": "Ba2ZnMoO6", "space_group": "Fm-3m", "property": "point defect", "of": {"defect": "K on Ba's site"}, "method": {"name": "HSE06 supercell at one k-point, with the atoms held where r²SCAN left them after a search in PBEsol, and corrected for its size", "program": "VASP 6.6.1, with our DFT code for the band gap and the permittivities, and pydefect 0.10.1 for the correction", "known_error": "Only two deep acceptors' levels were checked, which were 0.06 and 0.13 eV deeper than measured; it binds localised holes less deeply than our study in r²SCAN, by up to 2 eV in the widest gaps."}, "notes": ["Charges from +1 to −1 were calculated, in a supercell of 60 atoms whose images lie 9.9 Å apart. There, at one mean-value k-point, away from Γ, VASP relaxed nine defect structures with PBEsol, and then, with r²SCAN, the best at each charge that the defect held. A relaxation stops, often at its first step in the second functional, once it is predicted to gain under 4 meV more in the first or 8 meV in the second, and that gain is counted. One that runs out of steps may have up to 50 meV left. The size correction (after Kumagai and Oba) uses a static permittivity of 39.", "This K has no valence electron left to give once the defect's charge is −1, so at +1 the further holes are on the host's atoms. Only the nearest neighbours are listed, so longer bonds may be left out.", "In such a compound of Mo, HSE06's gap may be too wide as well as too narrow, and the levels' depths err with it.", "The remaining notes are on the crystal's structure and ground state.", "The gap in r²SCAN is typically 20 to 30% too narrow, by our tests."], "structure": {"cell": {"a": 8.111}, "sites": [["Ba", "8c", 0.25, 0.25, 0.25], ["Zn", "4a", 0, 0, 0], ["Mo", "4b", 0.5, 0.5, 0.5], ["O", "24e", 0.2626, 0, 0]], "relaxed_in": "r²SCAN", "starting_structure": "a calculated one from the Materials Cloud three-dimensional crystals database, as copied in the data set Massive Atomic Diversity"}, "values": {"host_band_gap_eV": 3.62, "stable_charges": [1, -1], "transition_levels": [{"charges": "+1/-1", "above_valence_band_eV": 0.8, "below_conduction_band_eV": 2.82}]}, "ground_state": {"method": "r²SCAN", "program": "our DFT code", "energy_above_hull_meV_per_atom": 0, "magnetic_order": "none"}, "notes_on_the_results": {"notes": ["VASP then ran HSE06 on three of the defect's structures and on the perfect cell, with the atoms held. Those are the states that were stable in r²SCAN or might become so, and the hybrid hasn't tested any other charge. The valence-band top is the perfect cell's highest level, moved by r²SCAN's step from its k-point to the true top, and the gap of 3.6 eV is HSE06's by our DFT code.", "As the Fermi level rises through the gap, the defect's charge goes from +1 to −1. (+1/−1) lies 0.80 eV above the valence-band top and 2.82 eV below the conduction-band bottom. It takes more than one electron at once (negative U), and there the charge 0 lies 0.14 eV higher.", "Counting from the valence-band top, the study from r²SCAN's energies, in the same gap, has (+1/0) at 0.63 eV; (0/−1) at 0.68 eV. That study's energy at a charge of 0 isn't plain r²SCAN's, whose self-interaction tends to spread a carrier. The trapped hole's energy is taken from its orbital, as calculated in the same structure without that carrier.", "At a charge of −1, it has 12 O at 2.90 Å, 4 Zn at 3.49 Å and 4 Mo at 3.48 Å, where Ba had 12 O at 2.87 Å, 4 Zn at 3.51 Å and 4 Mo at 3.51 Å. At a charge of +1, it has 12 O at 2.58 to 3.14 Å, where Ba had 12 O at 2.87 Å, and one O atom has moved 0.8 Å towards the defect's site, and two O have formed a bond of 1.54 Å.", "With self-interaction taken out, the study in r²SCAN traps a hole 0.68 eV from the valence-band top, at a charge of 0. Methods can differ by half an eV or more on such a carrier, even on one structure."]}, "run_times": {"this_property": ["Our DFT code, r²SCAN single point (10 atoms, 4×4×4 k-mesh): 4 s on 4 vCPUs (Intel Xeon 6975P-C).", "Our DFT code, HSE06 single point with band energies (10 atoms, 4×4×4 k-mesh, bands at 2 k-points): 24 s on 16 vCPUs (AMD EPYC).", "Our DFT code, r²SCAN single point with band energies (10 atoms, 5×5×5 k-mesh, bands at 4 k-points): 4 s on 4 vCPUs (AMD EPYC).", "Our DFT code, r²SCAN DFPT Γ-point phonons, permittivity and Born charges with their ground state (10 atoms, 5×5×5 k-mesh, further k-points of its own for the field's response): 19 s on 16 vCPUs (AMD EPYC).", "pydefect, finite-size charge corrections, 16 runs: 2 to 3 s each on 4 vCPUs, summing to 35 s.", "Its runs, timed or not, include those on the perfect crystal, and the semilocal search for the defect's structures."]}}